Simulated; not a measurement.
{"formula": "Pd6In2Sb", "space_group": "P-62m", "property": "Mössbauer parameters", "of": {"nucleus": "121Sb"}, "method": {"name": "r²SCAN", "program": "dft", "known_error": "In our tests its isomer shifts missed 16 measured ones by 0.5 mm/s on average, and its quadrupole couplings missed 83 measured ones of various elements, three of them Sb's, by 10% in the median."}, "notes": ["The parameters are for atoms at rest. Velocities are for the γ ray of 37.13 keV. The coupling is eQVzz, for the ground level's tabulated quadrupole moment Q of −543 mb (Stone, IAEA, INDC(NDS)-0833, 2021).", "The isomer shift is against InSb, from the density at the nucleus by a straight line that is fitted to the measured shifts of 16 sites. In our tests that line put InSb itself at +0.47 mm/s, and not at zero. How well it ranks similar crystals hasn't been tested.", "Spin–orbit coupling is left out, which can move the gradients at and beside In and Sb. In our tests it moved some heavy elements' by next to nothing, and Bi's in Bi₂Se₃ by over half."], "values": {"sites": {"Sb": {"isomer_shift_mm_per_s": 1.43, "quadrupole_coupling_mm_per_s": -4.92, "Vzz_1e21_V_per_m2": 11.2, "asymmetry": 0, "Vzz_axis": "along c"}}}, "structure": {"cell": {"a": 7.399, "c": 3.237}, "sites": [["Pd", "3f", 0.2842, 0, 0], ["Pd", "3g", 0.6227, 0, 0.5], ["In", "2c", "1/3", "2/3", 0], ["Sb", "1b", 0, 0, 0.5]], "relaxed_in": "r²SCAN", "starting_structure": "a calculated one from the Alexandria database"}, "ground_state": {"method": "r²SCAN", "program": "dft", "energy_above_hull_meV_per_atom": 42, "magnetic_order": "none"}, "notes_on_the_results": {"notes": ["By Löwdin's projections, Sb's valence shell holds 1.55 s and 3.26 p electrons, of which the p orbital along the axis of Vzz holds 0.99 electrons, and the two across it 1.13 each on average. These counts move charge from anions to cations, so they compare only between sites with like neighbours, and to about 0.03 electron. In our tests an imbalance of under 0.2 electron followed the gradient poorly. In a few test crystals an s electron was worth about −19 mm/s of shift, and a p electron +1."]}, "run_times": {"this_property": ["r²SCAN single point with electric field gradients (9 atoms, 3,025 k-points): 23 s on 16 vCPUs (AMD EPYC).", "r²SCAN single point with electric field gradients (9 atoms, 1,620 k-points): 46 s on 4 vCPUs (AMD EPYC).", "r²SCAN single point (9 atoms, 735 k-points): 35 s on 4 vCPUs (AMD EPYC).", "Together these used 12 vCPU-minutes."]}}